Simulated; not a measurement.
{"formula": "C12H19N3O4", "space_group": "Pc", "property": "band gap", "method": {"name": "HSE06, without phonons or spin–orbit coupling, but for the values that name the coupling", "program": "dft", "known_error": ""}, "notes": ["Coordinates of k are in the reciprocal axes of the conventional cell."], "structure": {"cell": {"a": 4.715, "b": 12.464, "c": 11.231, "beta": 99.24}, "sites": [["C", "2a", 0, 0.0131, 0], ["C", "2a", 0.0724, 0.2266, 0.9379], ["C", "2a", 0.1666, 0.0399, 0.9121], ["C", "2a", 0.1453, 0.4643, 0.6022], ["C", "2a", 0.2055, 0.1474, 0.8827], ["C", "2a", 0.3059, 0.3677, 0.565], ["C", "2a", 0.5303, 0.3196, 0.663], ["C", "2a", 0.5796, 0.2708, 0.165], ["C", "2a", 0.6361, 0.2112, 0.6258], ["C", "2a", 0.7123, 0.3018, 0.2925], ["C", "2a", 0.8705, 0.0922, 0.0577], ["C", "2a", 0.8997, 0.2014, 0.0267], ["H", "2a", 0.0985, 0.3102, 0.9146], ["H", "2a", 0.1461, 0.3069, 0.5301], ["H", "2a", 0.3391, 0.1657, 0.8157], ["H", "2a", 0.4382, 0.3122, 0.746], ["H", "2a", 0.391, 0.3212, 0.137], ["H", "2a", 0.4052, 0.3928, 0.4876], ["H", "2a", 0.461, 0.1529, 0.6095], ["H", "2a", 0.5032, 0.1885, 0.1666], ["H", "2a", 0.5609, 0.2814, 0.3526], ["H", "2a", 0.5868, 0.4609, 0.267], ["H", "2a", 0.7113, 0.375, 0.684], ["H", "2a", 0.8017, 0.1782, 0.6951], ["H", "2a", 0.7467, 0.0696, 0.1271], ["H", "2a", 0.7244, 0.2182, 0.5419], ["H", "2a", 0.8184, 0.359, 0.0538], ["H", "2a", 0.8363, 0.4435, 0.3918], ["H", "2a", 0.9122, 0.2583, 0.3213], ["H", "2a", 0.9384, 0.4409, 0.2555], ["H", "2a", 0.9756, 0.0702, 0.5227], ["O", "2a", 0.2272, 0.4942, 0.2047], ["O", "2a", 0.2465, 0.1372, 0.3733], ["O", "2a", 0.4568, 0.0162, 0.2787], ["O", "2a", 0.9326, 0.4989, 0.5293], ["N", "2a", 0.297, 0.0419, 0.3514], ["N", "2a", 0.7717, 0.4189, 0.302], ["N", "2a", 0.7726, 0.2825, 0.0779]], "relaxed_in": "r²SCAN+rVV10", "starting_structure": "a measured one from the Crystallography Open Database"}, "values": {"band_gap_eV": 2.8, "gap_type": "indirect", "valence_top_at": "zone-boundary point k = (0.5, 0, 0)", "conduction_bottom_at": "Γ", "least_direct_gap_eV": 2.88, "least_direct_gap_at": "zone-boundary point k = (0.5, 0.5, 0)", "band_gap_with_spin_orbit_eV": 2.8}, "ground_state": {"method": "r²SCAN+rVV10", "program": "dft", "energy_above_hull_meV_per_atom": 209, "band_gap_eV": 2.13, "magnetic_order": "none"}, "notes_on_the_results": {"notes": ["Spin–orbit coupling doesn't change the gap in r²SCAN on this structure, and so is taken not to change HSE06's.", "The remaining notes are on the crystal's structure and ground state.", "Its volume ends 5% smaller than in the measured structure from which it began. The calculation leaves out thermal and zero-point expansion."]}, "run_times": {"this_property": ["HSE06 single point with band energies (76 atoms, 20 k-points, bands at 6 k-points): 86 s on 32 vCPUs (Intel Xeon).", "r²SCAN single point, 2 runs (76 atoms): 13 s (20 k-points) and 45 s (72 k-points) on 16 vCPUs (Intel Xeon).", "r²SCAN single point with band energies, 2 runs (76 atoms, 20 k-points): 18 s (bands at 36 k-points) and 59 s (bands at 64 k-points) on 16 vCPUs.", "r²SCAN+SOC single point with band energies (76 atoms, 20 k-points, with a search for the band edges over many further k-points): 4.5 min on 16 vCPUs (Intel Xeon).", "Together these used 2.6 vCPU-hours.", "Of these, the runs added for a study of the band edges with spin–orbit coupling (methods run: r²SCAN, r²SCAN+SOC) used 1.8 vCPU-hours.", "A calculation may also rest on runs that weren't added for it."]}}